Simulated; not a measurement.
{"step": "NiCl* → Ni* + Cl*", "face": "NiSi(010)", "about": "Part of a network of reactions for the thermal atomic layer deposition of NiSi on itself. The slab was cut from the crystal at rev-vdW-DF2's lattice (a = 5.156, b = 3.364, c = 5.600 Å), and is 6.7 Å thick, with its lowest 40% of atoms held and Ni and Si outermost. In rev-vdW-DF2 its surface energy is 16% above that of the lowest face that was tried, (111), at chemical potentials midway between those of the film's equilibria with its two neighbouring solids. In rev-vdW-DF2's tests of this slab with Cl, CO and an adatom, a finer k-mesh than the energies' moved an energy of adsorption by up to 0.01 eV (0.9%), a wider cell (where the site was the same) by 0.05 eV (3.9%), and more held layers by 0.03 eV (2.3%), where the percentages are of those energies' mean size. Large adsorbates in the wide cell also shift the top atoms sideways, by up to 0.5 Å, which those tests don't cover. ", "method": "Plane-wave PAW DFT in our DFT code. rev-vdW-DF2 made the structures and vibrations, from starts that learned potentials proposed, and r²SCAN+rVV10, optB88-vdW and RPBE are single points on those structures. optB88-vdW is close kin to rev-vdW-DF2, so their agreement shows little, and RPBE has no dispersion, so it binds large fragments too weakly. A star marks what is adsorbed. Each fragment is alone in its cell on a clean face, where a film that grows is crowded and rough. Energies are electronic, with no zero-point energy unless they say so. The slab is Ni40Si40, with its lowest 32 atoms held, in a cell of 1.16 nm² by 22.5 Å, with a dipole correction. Its k-mesh is 2×2 shifted for structures and 3×3 shifted for energies, which are extrapolated from a Gaussian smearing of 0.2 eV. Each energy had a search for lower electronic states. rev-vdW-DF2's also tested for a magnet, and the other methods have spin only where it found one. Wavenumbers are with the slab held still, so by the reduced mass the stretch of a bond to one of its atoms is too low, by up to about half where that atom is much the lighter. Reactants and products are each at their lowest found, and apart, from runs that aren't among those timed here. Atoms count as bonded within 1.22 times the sum of their covalent radii plus 0.1 Å, and hollows of different stacking aren't told apart.", "search": "The learned potential PET-MAD began 18 scans and 40 guesses with the bonds half made, and refined the lowest, which it also tried at 24 other places. Another learned potential climbed from 32 copies of the lowest tops. DFT tried 3 of the lowest paths, and a lower one may exist. Moves between sites and conformers are taken to be faster than the step. One calculator jumped between all these structures, which is the likely cause of any warning on its trajectory's energy.", "known_errors": ["Against 15 barriers of small molecules on Ru, Rh, Ir and NiAl, derived from measurements (three are those of functionals that match molecular beams, one of them RPBE), the mean absolute error was 0.41 eV (46% of the mean size) in rev-vdW-DF2, 0.50 (55%) in r²SCAN+rVV10, 0.35 (39%) in optB88-vdW and 0.16 (18%) in RPBE. On average rev-vdW-DF2 put the 7 from the gas 0.56 eV (77%) too low, the 5 splittings on the surface 0.29 eV (31%) too low and the 3 recombinations 0.28 eV (22%) too high. In rev-vdW-DF2, 29 differences between them of over 0.2 eV (0.87 on average) were 58% off, and 86% had the right sign. So rev-vdW-DF2 missed our pass mark (0.2 eV and 25%, with differences under 50% off and 85% right in sign). RPBE met it. Trends between faces are barely tested. No measured case had a halogen, a precursor or a large ligand, or was on Mo or a silicide.", "In all 26 whole reactions that were checked against tabulated enthalpies (of metal halides, carbonyls and RuO₄), all four methods put the way from the gaseous precursor to the film too far uphill, by a mean 1.6 to 1.9 eV a molecule (47% to 57% of the mean size). Their spread doesn't show this error, and how it's shared among the steps is unknown.", "A random 162 steps were searched again on PET-MAD alone, about three times as hard and from another seed. In rev-vdW-DF2 its top was over 0.1 eV lower (about 14% of a typical barrier) in 24, and that much higher in 11. Only 10 of the lower ones were converged saddles that lead to the products, and those were at most 0.5 eV lower.", "As a test of the program alone, VASP made r²SCAN+rVV10 single points on the same structures for 1099 steps of smaller fragments without spin. Its barriers differed from our DFT code's by a mean 0.004 eV (0.6% of their mean size), and by at most 0.03."], "outcome": "The top is a saddle that was converged on DFT's forces, with a negative curvature along its mode. DFT relaxations from its two sides gave the structures before and after it. Those could stop at 0.05 eV/Å, so either may be a shelf and no true minimum. The saddle's mode hardly changes the reacting Ni–Cl distance, so it's mainly another motion, such as a turn, a slide or an approach to the slab.", "top_above_the_reactants_eV": {"rev-vdW-DF2": 0.11, "r²SCAN+rVV10": 0.12, "optB88-vdW": 0.14, "RPBE": 0.14, "range": "0.03 eV, 24% of their mean size (0.03 eV without RPBE)"}, "reaction_energy_eV": {"rev-vdW-DF2": -0.16, "r²SCAN+rVV10": -0.2, "optB88-vdW": -0.16, "RPBE": -0.18, "range": "0.04 eV, 23% of their mean size (0.04 eV without RPBE)", "signs": "agree"}, "rates": {"about": "By transition-state theory, at kT/h over the highest in free energy of the top and the two sides, with no tunnelling, diffusion or count of equivalent paths. Where two fragments meet, a constant is per site, and is to be multiplied by both coverages. The adsorbate's atoms vibrate harmonically on a rigid slab, with imaginary modes and those under 50 cm⁻¹ raised to that, which understates the entropy of what is loosely bound.", "°C": [200, 300, 400], "forward": {"rev-vdW-DF2_zero_point_change_to_the_top_eV": -0.01, "rev-vdW-DF2_prefactor_over_the_top_at_300_°C_per_s": "2.5e+12", "log10_rate_constant_per_s": {"rev-vdW-DF2": [11.3, 11.5, 11.7], "r²SCAN+rVV10": [11.2, 11.4, 11.6], "optB88-vdW": [11.0, 11.3, 11.4], "RPBE": [11.0, 11.2, 11.4], "range": [0.3, 0.3, 0.3], "range_without_RPBE": [0.3, 0.2, 0.3]}}, "backward": {"rev-vdW-DF2_zero_point_change_to_the_top_eV": -0.01, "rev-vdW-DF2_prefactor_over_the_top_at_300_°C_per_s": "2.2e+12", "log10_rate_constant_per_s": {"rev-vdW-DF2": [9.5, 10.0, 10.4], "r²SCAN+rVV10": [9.0, 9.6, 10.0], "optB88-vdW": [9.3, 9.8, 10.2], "RPBE": [9.0, 9.6, 10.0], "range": [0.5, 0.4, 0.4], "range_without_RPBE": [0.5, 0.4, 0.4]}}}, "in_rev-vdW-DF2": {"apart": {"NiCl*": "Ni to 3 Ni and 3 Si; Cl to 1 Ni", "Ni*": "Ni to 4 Ni and 3 Si", "Cl*": "Cl to 1 Si"}, "along_the_path": {"before": {"eV_against_the_top_on_the_structures_mesh": -0.13, "parting_Ni1–Cl2_Å": 2.19, "bonded": "Ni to 3 Ni and 3 Si; Cl to 1 Ni"}, "top": {"eV_against_the_top_on_the_structures_mesh": 0.0, "parting_Ni1–Cl2_Å": 2.29, "bonded": "Ni to 4 Ni and 3 Si; Cl to 1 Ni and 1 Si"}, "after": {"eV_against_the_top_on_the_structures_mesh": -0.3, "parting_Ni1–Cl2_Å": 3.84, "bonded": "Ni to 4 Ni and 3 Si; Cl to 1 Si"}}, "at_the_top": {"bonds_to_the_slab_Å": {"Ni1–Si(s)": [2.19, 2.19, 2.38], "Ni1–Ni(s)": [2.45, 2.56, 2.67, 2.7], "Cl2–Si(s)": [2.49], "Cl2–Ni(s)": [2.58]}, "own_bonds_Å": {"Ni1–Cl2": 2.29}, "bader_charge_e": -0.72, "bader_charges_e": {"Ni1": -0.2, "Cl2": -0.52}, "work_function_eV": {"clean": 5.01, "with_it": 5.08}, "d_band_centre_of_the_bonded_atoms_when_clean_eV": -2.02, "largest_move_of_a_slab_atom_Å": 0.28, "wavenumbers_cm-1": "31 105 152 185 224 271", "structure_Å": "Ni1 0.00 0.00 0.49; Cl2 0.26 -1.71 2.00; Si(s) 1.13 0.06 -1.60; Ni(s) -0.48 -1.57 -1.62; Ni(s) -1.10 1.03 -1.57; Si(s) 0.21 2.15 0.12; Si(s) -2.04 -0.57 -0.07; Ni(s) 1.93 -1.44 0.05; Ni(s) 2.39 1.12 -0.07; Si(s) 0.39 -3.12 -0.05"}}, "doubts": ["Some of these results are doubtful; see the notes after them."], "notes_on_the_results": {"doubts": ["On a rigid slab the saddle has no imaginary mode, so its lowest one is left out of the rates."]}, "run_times": ["a search for a fragment's poses with the learned potential PET-MAD (82 atoms): 209 s on 16 vCPUs (Intel Xeon).", "a search for a step's saddles with the learned potential PET-MAD (82 atoms): 366 s on 16 vCPUs (AMD EPYC).", "rev-vdW-DF2 search for a saddle and its ends in our DFT code, with the learned potential PET-MAD choosing the steps, 2 runs (82 atoms): 419 to 923 s each on 16 vCPUs (AMD EPYC).", "rev-vdW-DF2 relaxation of a slab in our DFT code (80 atoms): 40 s on 16 vCPUs (Intel Xeon).", "rev-vdW-DF2 single point on a slab in our DFT code, with a search for lower electronic states, 3 runs (80 to 82 atoms): 25 to 652 s each on 16 vCPUs (AMD EPYC, Intel Xeon).", "r²SCAN+rVV10 single point on a slab in our DFT code, with a search for lower electronic states, 2 runs (80 to 82 atoms): 243 to 250 s each on 16 vCPUs (Intel Xeon).", "optB88-vdW single point on a slab in our DFT code, with a search for lower electronic states, 2 runs (80 to 82 atoms): 48 to 52 s each on 16 vCPUs (AMD EPYC, Intel Xeon).", "RPBE single point on a slab in our DFT code, with a search for lower electronic states, 2 runs (80 to 82 atoms): 28 to 49 s each on 16 vCPUs (AMD EPYC).", "searches for saddles and their ends with a learned potential, and not DFT (82 atoms): 27 s on one shared H100.", "rev-vdW-DF2 force constants of an adsorbate by finite differences in our DFT code (82 atoms): 140 s on 16 vCPUs (AMD EPYC)."]}